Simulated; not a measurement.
{"formula": "CsKMo3O10", "space_group": "P-1", "property": "refractive index and optical absorption", "method": {"name": "r²SCAN by independent particles, moved to HSE06's gap, without excitons, local fields, phonons or spin–orbit coupling", "program": "dft", "known_error": "In our tests on 54 crystals with direct gaps over 1.2 eV, it missed the refractive index measured below the gap by 3% on average, while Abbe numbers were about a quarter too high, and absorption near the edge was often only half the measured."}, "notes": ["The onsets share the error of HSE06's gap. In our tests on 35 oxides of early transition metals to which it gave over 4 eV, HSE06's gap was always wider than the measured one, mostly an edge of absorption, by 1.0 eV on average.", "The remaining notes are on the crystal's structure and ground state.", "In a wide-gap oxide of Ti, V, Nb, Ta, Mo or W, the gap in r²SCAN is typically 0 to 15% below the measured edge of absorption, by our tests."], "values": {"refractive_index_at_long_wavelengths": 1.95, "electronic_permittivity": 3.82, "refractive_index_at_589_nm": 2.01, "refractive_index_at_589_nm_by_polarisation": {"at 35° from a": 1.96, "at 48° from c": 2.0, "at 55° from b": 2.05}, "birefringence_at_long_wavelengths": 0.086, "birefringence_at_589_nm": 0.09, "abbe_number": 25, "onset_of_direct_absorption_at_1_per_μm_eV": 4.83, "onset_above_band_gap_eV": 0.05, "onset_of_direct_absorption_at_10_per_μm_eV": 4.96, "direct_absorption_at_589_nm_per_μm": 0, "efficiency_of_an_ideal_solar_cell_0.5_μm_thick_by_direct_absorption_percent": 0.0}, "structure": {"cell": {"a": 8.251, "b": 8.356, "c": 8.532, "alpha": 64.23, "beta": 86.19, "gamma": 74.15}, "sites": [["Cs", "2i", 0.1895, 0.2676, 0.4143], ["K", "2i", 0.3443, 0.526, 0.7756], ["Mo", "2i", 0.0509, 0.1988, 0.9623], ["Mo", "2i", 0.2723, 0.8342, 0.3072], ["Mo", "2i", 0.4656, 0.9317, 0.8574], ["O", "2i", 0.0857, 0.3769, 0.774], ["O", "2i", 0.0954, 0.8981, 0.1299], ["O", "2i", 0.0997, 0.6933, 0.9421], ["O", "2i", 0.1491, 0.8517, 0.4715], ["O", "2i", 0.2389, 0.1246, 0.1115], ["O", "2i", 0.2506, 0.0317, 0.814], ["O", "2i", 0.3442, 0.6, 0.372], ["O", "2i", 0.4536, 0.9065, 0.3594], ["O", "2i", 0.4805, 0.843, 0.0964], ["O", "2i", 0.491, 0.269, 0.1692]], "relaxed_in": "r²SCAN", "starting_structure": "a measured one from the Crystallography Open Database"}, "ground_state": {"method": "r²SCAN", "program": "dft", "energy_above_hull_meV_per_atom": 0, "magnetic_order": "none"}, "notes_on_the_results": {"notes": ["Every transition is moved up by 1.08 eV, which makes the least direct gap 4.83 eV, as in HSE06. The band gap in HSE06 is 4.78 eV, and without phonons nothing is absorbed between the two.", "The transition across r²SCAN's least direct gap, at Γ, is forbidden or nearly so: its Kane energy 2|p|²/m is under 0.01 eV. The first transition at that point whose mean Kane energy is 1 eV or more lies 0.91 eV higher.", "The polarisations' onsets lie close together: their spread, from where one reaches 1 per μm to where all do, is 0.07 eV.", "Up to 12 eV, the mean ε₂, smoothed by 0.1 eV, has peaks of 5.9 at 6.2 eV and 4.3 at 9.7 eV."]}, "run_times": {"this_property": ["HSE06 single point with band energies (30 atoms, 12 k-points, bands at 8 k-points): 34 s on 16 vCPUs (AMD EPYC).", "r²SCAN single point with independent-particle optics (30 atoms, 48 k-points, 253 bands, k·p interpolation between the k-points): 56 s on 16 vCPUs (AMD EPYC).", "r²SCAN single point with independent-particle optics (30 atoms, 48 k-points, 1 k-point for the optics, 86 empty bands): 31 s on 16 vCPUs (AMD EPYC).", "Together these used 32 vCPU-minutes."]}}